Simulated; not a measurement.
{"formula": "Be2PH", "space_group": "Pm", "property": "effective masses", "method": {"name": "r²SCAN without spin–orbit coupling or phonons, as the bare bands' conductivity masses, averaged over each edge's carriers at 300 K", "program": "The DFT code and BoltzTraP2 26.3.1", "known_error": "In our tests against HSE06 with spin–orbit coupling, r²SCAN's mean masses were 8% off for the electrons of 12 semiconductors and 13% off for the holes of nine, which were mostly too light."}, "notes": ["A carrier's mass is the harmonic mean over directions.", "The distance to the next band is the least at one k-point, among the states within 0.1 eV of the edge.", "Coordinates of k are in the reciprocal axes of the conventional cell.", "The remaining notes are on the crystal's structure and ground state.", "The gap in r²SCAN is typically 20 to 30% too narrow, by our tests."], "values": {"electron_mass_mₑ": 0.37, "electron_masses_by_direction_mₑ": {"along b": 0.15, "normal to the bc plane": 1.4, "along c": 2.0}, "electron_density_of_states_mass_mₑ": 1.2, "effective_density_of_conduction_states_at_300_K_per_cm3": 3.2e+19, "conduction_bottom_at": "Γ", "distance_to_the_next_conduction_band_eV": 0.27, "hole_mass_mₑ": 0.6, "hole_masses_by_direction_mₑ": {"at 5° from [101]": 0.38, "along b": 0.58, "at 9° from [10−1]": 1.5}, "hole_density_of_states_mass_mₑ": 0.98, "effective_density_of_valence_states_at_300_K_per_cm3": 2.4e+19, "valence_top_at": "near k = (0, 0.04, 0)", "distance_to_the_next_valence_band_eV": 0.03}, "structure": {"cell": {"a": 4.626, "b": 3.516, "c": 5.8, "beta": 110.17}, "sites": [["Be", "1a", 0, 0, 0], ["Be", "1a", 0.4352, 0, 0.7766], ["Be", "1b", 0.0713, 0.5, 0.3125], ["Be", "1b", 0.6108, 0.5, 0.3109], ["P", "1a", 0.3729, 0, 0.386], ["P", "1b", 0.6948, 0.5, 0.9682], ["H", "1a", 0.1427, 0, 0.8172], ["H", "1b", 0.9172, 0.5, 0.4914]], "relaxed_in": "r²SCAN", "starting_structure": "a calculated one from the Open Quantum Materials Database"}, "ground_state": {"method": "r²SCAN", "program": "dft", "energy_above_hull_meV_per_atom": 11, "magnetic_order": "none"}, "run_times": {"this_property": ["r²SCAN single point with band energies, 4 runs (8 atoms, 100 k-points): from 5 s (bands at 1 k-point) to 10 s (bands at 285 k-points) on 4 vCPUs (Intel Xeon), summing to 30 s.", "r²SCAN single point with band energies, 2 runs (8 atoms, 100 k-points, bands at 320 k-points): 6 to 8 s each on 16 vCPUs (Intel Xeon).", "BoltzTraP2, band interpolation and Boltzmann transport (8 atoms, 4 bands, 669 irreducible k-points): 9 s on 4 vCPUs (Intel Xeon).", "Together these used 6.3 vCPU-minutes."]}}